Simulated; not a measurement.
{"formula": "SrMgH4", "space_group": "Cmc2_1", "property": "Seebeck coefficient against doping and temperature", "of": {"carriers": "electrons"}, "method": {"name": "Boltzmann equation at a constant relaxation time, on HSE06's bands with spin–orbit coupling, as our own script fitted them to its levels and r²SCAN's", "program": "The DFT code and BoltzTraP2 26.3.1", "known_error": "In our only tests with gaps over 1 eV in r²SCAN, on three oxides and TiCoSb, whose gaps reach 2.2 eV, it fell short of all 14 measured coefficients, typically by a third."}, "notes": ["BoltzTraP2 interpolated the bands from 242 k-points that symmetry leaves distinct, and misses further points near the edges by about 1 meV.", "Each mass is that of one parabolic band with as many electrons and the same conductivity or Seebeck coefficient.", "The values without an axis are for grains of all orientations side by side.", "While one sign of carrier conducts, the coefficient depends on how the relaxation time changes with energy, and not on its length. The second set of values has scattering in proportion to the density of states, which in doped crystals missed measurements by more, nearly always falling short, and sometimes had the wrong sign.", "Doping only moves the Fermi level in the static crystal's bands, which is crude at 10²¹ per cm³. Phonon drag and polarons are left out, and whether the crystal can be so doped or so heated isn't calculated.", "The remaining notes are on the crystal's structure and ground state.", "The gap in r²SCAN is typically 20 to 30% too narrow, by our tests."], "caution": "Some of these results are doubtful; see the notes after them.", "structure": {"cell": {"a": 3.956, "b": 13.513, "c": 5.562}, "sites": [["Sr", "4a", 0, 0.1515, 0], ["Mg", "4a", 0, 0.4153, 0.0444], ["H", "4a", 0, 0.0752, 0.5733], ["H", "4a", 0, 0.3, 0.2464], ["H", "4a", 0, 0.3338, 0.7682], ["H", "4a", 0, 0.4616, 0.3858]], "relaxed_in": "r²SCAN", "starting_structure": "a calculated one from the Materials Project"}, "values": {"net_doping_per_cm3": [1e+18, 1e+19, 1e+20, 1e+21], "seebeck_coefficient_microvolt_per_K": {"300 K": [-546, -351, -176, -62], "600 K": [-664, -466, -275, -115], "900 K": [-728, -530, -334, -158]}, "seebeck_coefficient_with_scattering_by_density_of_states_microvolt_per_K": {"300 K": [-466, -271, -98, -16], "600 K": [-574, -376, -187, -55], "900 K": [-645, -447, -254, -100]}, "seebeck_coefficient_by_axis_microvolt_per_K": {"a": {"300 K": [-547, -351, -178, -71], "600 K": [-667, -469, -278, -112], "900 K": [-722, -524, -328, -143]}, "b": {"300 K": [-533, -337, -159, -13], "600 K": [-624, -426, -233, -62], "900 K": [-681, -483, -288, -115]}, "c": {"300 K": [-569, -373, -200, -84], "600 K": [-702, -504, -312, -148], "900 K": [-769, -571, -375, -193]}}, "conductivity_over_relaxation_time_1e18_per_ohm_m_s": {"300 K": [0.033, 0.33, 3.1, 22], "600 K": [0.026, 0.26, 2.5, 20], "900 K": [0.021, 0.21, 2.1, 18]}, "conductivity_over_relaxation_time_by_axis_1e18_per_ohm_m_s": {"a": {"300 K": [0.042, 0.41, 3.9, 31], "600 K": [0.034, 0.34, 3.3, 27], "900 K": [0.028, 0.28, 2.7, 23]}, "b": {"300 K": [0.036, 0.36, 3.2, 15], "600 K": [0.023, 0.23, 2.1, 12], "900 K": [0.015, 0.15, 1.5, 9.7]}, "c": {"300 K": [0.021, 0.21, 2.2, 22], "600 K": [0.022, 0.22, 2.2, 21], "900 K": [0.021, 0.21, 2.1, 21]}}, "fermi_level_above_the_conduction_band_bottom_eV": {"300 K": [-0.1, -0.03, 0.04, 0.17], "600 K": [-0.26, -0.14, -0.02, 0.15], "900 K": [-0.46, -0.28, -0.1, 0.12]}, "conductivity_mass_in_electron_masses": {"300 K": [0.86, 0.86, 0.91, 1.3], "600 K": [1.1, 1.1, 1.1, 1.4], "900 K": [1.3, 1.3, 1.3, 1.6]}, "seebeck_mass_in_electron_masses": {"300 K": [1.5, 1.5, 1.7, 2.1], "600 K": [1.9, 1.9, 1.9, 2.1], "900 K": [2.0, 2.0, 2.1, 2.2]}, "highest_power_factor_over_relaxation_time_1e10_W_per_m_K2_s": {"300 K": 11, "600 K": 28, "900 K": 44}, "doping_at_that_power_factor_per_cm3": {"300 K": 3e+20, "600 K": 6e+20, "900 K": 1e+21}, "seebeck_coefficient_at_that_power_factor_microvolt_per_K": {"300 K": -113, "600 K": -150, "900 K": -158}, "gap_of_these_bands_eV": 3.7}, "ground_state": {"method": "r²SCAN", "program": "dft", "energy_above_hull_meV_per_atom": 0, "magnetic_order": "none"}, "notes_on_the_results": {"notes": ["The bands are r²SCAN's, corrected by a fit to HSE06's own levels at 65 k-points. Near the edges the fit misses a point that is left out of it by about 6 meV, on average.", "The bands have a gap of 3.70 eV, against a gap of 3.20 eV in r²SCAN with spin–orbit coupling.", "Within 0.3 eV of their bottom, the conduction bands have minima at a point near k = (0.29, 0, 0) (2 valleys) and at a point near k = (0.3, 0.99, 0) (2 valleys, 0.07 eV higher). Here k is in the reciprocal axes of the conventional cell. Valleys with a barrier of under 15 meV between them count as one.", "The highest power factor is sought among the dopings of 10¹⁷ to 10²¹ per cm³ that give the coefficient the carriers' own sign, and leave the Fermi level within 0.5 eV of the gap. At 900 K it is still rising at one of those limits.", "The remaining notes are on the crystal's structure and ground state.", "Learned potentials relaxed some other structures of this formula and put them higher, and DFT didn't calculate them, so one may still be lower."]}, "run_times": {"this_property": ["r²SCAN+SOC single point with band energies, 5 runs (12 atoms, 72 k-points): from 6 s (bands at 6 k-points) to 16 s (bands at 195 k-points) on 16 vCPUs (AMD EPYC), summing to 46 s.", "Gaussian-process model of a hybrid's correction to the bands, 3 runs: 1 to 2 s each on 4 vCPUs, summing to 4 s.", "HSE06+SOC single point with band energies, 2 runs (12 atoms, 48 k-points, light settings): 62 s (bands at 20 k-points) and 69 s (bands at 28 k-points) on 16 vCPUs (AMD EPYC).", "BoltzTraP2, band interpolation and Boltzmann transport (12 atoms, 14 bands, 242 irreducible k-points): 7 s on 4 vCPUs (Intel Xeon).", "BoltzTraP2, band interpolation and search for valleys (12 atoms, 14 bands, 242 irreducible k-points): 3 s on 4 vCPUs (Intel Xeon).", "Together these used 48 vCPU-minutes."]}}